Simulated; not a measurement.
{"formula": "Ir2CuSn", "space_group": "Fm-3m", "property": "Mössbauer parameters", "of": {"nucleus": "193Ir"}, "method": {"name": "r²SCAN", "program": "dft", "known_error": "In our tests its isomer shifts missed 7 measured ones by 0.12 mm/s on average, of a range of 2.5, but none was in an alloy."}, "notes": ["The parameters are for atoms at rest. They are calculated with harder PAW data than usual. Velocities are for the γ ray of 73 keV.", "The isomer shift is against Ir metal, from the density at the nucleus by a straight line that is fitted to the measured shifts of 7 sites. So few sites make the known error itself unsure, and five of them are complex ions, which we calculated in salts of our own choice.", "The values leave out spin–orbit coupling."], "values": {"sites": {"Ir": {"isomer_shift_mm_per_s": -1.54, "quadrupole_splitting_mm_per_s": 0}}}, "structure": {"cell": {"a": 6.194}, "sites": [["Ir", "8c", 0.25, 0.25, 0.25], ["Cu", "4a", 0, 0, 0], ["Sn", "4b", 0.5, 0.5, 0.5]], "relaxed_in": "r²SCAN", "starting_structure": "a calculated one from the Alexandria database"}, "ground_state": {"method": "r²SCAN", "program": "dft", "energy_above_hull_meV_per_atom": 97, "magnetic_order": "none"}, "notes_on_the_results": {"notes": ["By Löwdin's projections, Ir's d orbitals hold 8.29 electrons. These counts move charge from anions to cations, so they compare only between sites with like neighbours, and to about 0.03 electron."]}, "run_times": {"this_property": ["r²SCAN single point with electric field gradients, 2 runs (4 atoms, 800 eV cutoff): 50 s (19×19×19 k-mesh) and 1.8 min (26×26×26 k-mesh) on 4 vCPUs (Intel Xeon).", "r²SCAN single point (4 atoms, 15×15×15 k-mesh): 14 s on 4 vCPUs (Intel Xeon).", "Together these used 11 vCPU-minutes."]}}